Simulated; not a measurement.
{"formula": "Na2MnCl4", "space_group": "Pbam", "property": "band gap", "method": {"name": "HSE06, without phonons or spin–orbit coupling", "program": "dft", "known_error": "We have no test on such salts of divalent manganese, and in our tests on ten ionic halides without moments, to which it gave 4 to 6 eV, HSE06 was 1.1 to 2.6 eV narrower than the measured band gap."}, "notes": ["HSE06's band edges were sought on its k-mesh, at points where the ground state's bands lie at or near their edges, and where its own levels pointed to a narrower gap. So a place that symmetry doesn't fix is usually taken from those bands, and is only rough.", "Excitations within a partly filled d shell can absorb light far below this gap.", "Coordinates of k are in the reciprocal axes of the conventional cell.", "The remaining notes are on the crystal's structure and ground state.", "A real form can lie above another if it is made at high pressure or temperature. DFT can also misrank two forms, as r²SCAN puts rutile above anatase, and hcp Co above bcc.", "r²SCAN+U can choose the wrong magnetic order, or give one to a crystal that really has none."], "caution": "The crystal's structure or ground state is in some doubt; see the notes after the results.", "structure": {"cell": {"a": 6.918, "b": 11.899, "c": 3.845}, "sites": [["Na", "4g", 0.086, 0.319, 0], ["Mn", "2b", 0, 0, 0.5], ["Cl", "4g", 0.2405, 0.044, 0], ["Cl", "4h", 0.1223, 0.8018, 0.5]], "relaxed_in": "r²SCAN+U (U = 1.7 eV on Mn)", "starting_structure": "a measured one from the Crystallography Open Database"}, "values": {"band_gap_eV": 5.19, "gap_type": "indirect", "valence_top_at": "near k = (0.5, 0.5, 0.25)", "conduction_bottom_at": "Γ", "least_direct_gap_eV": 5.22, "least_direct_gap_at": "Γ", "sizes_of_the_largest_moments_within_atomic_spheres_μB": {"Mn": 4.5}}, "ground_state": {"method": "r²SCAN+U", "program": "dft", "energy_above_hull_meV_per_atom": 8, "band_gap_eV": 4.41, "magnetic_order": "antiferromagnetic", "kind_of_order_is_decided_in_this_method": false}, "notes_on_the_results": {"notes": ["The remaining notes are on the crystal's structure and ground state.", "The crystal lies 8 meV per atom above another structure of this formula, one from Alexandria in space group Cmmm.", "The magnetic order is undecided, since the lowest states are too close to rank with confidence.", "The gap depends on the order: in r²SCAN+U and on the same k-points, another state, with a net moment of 5.0 μB per formula unit, has a gap that is 0.11 eV narrower."]}, "run_times": {"this_property": ["HSE06 single point with band energies (14 atoms, 20 k-points, bands at 9 k-points, spin-polarised): 37 s on 16 vCPUs (AMD EPYC)."]}}